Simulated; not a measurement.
{"formula": "In2ZrF6", "space_group": "C2/m", "property": "spin–orbit splittings at the band edges", "method": {"name": "r²SCAN with spin–orbit coupling", "program": "dft", "known_error": "In our tests on 11 semiconductors with no atom heavier than tellurium, r²SCAN's split-off energies were typically 5% under the measured ones (in Carrier and Wei, arXiv:cond-mat/0403409), while its gaps are usually too narrow, and its spin splittings have had only one test against measurement (Sakano et al., arXiv:1205.3005)."}, "notes": ["The bands, and so the gap, were made self-consistent with spin–orbit coupling, with no atom moved.", "The crystal has an inversion, which with time reversal keeps every level twofold, so no band's spins are split.", "Coordinates of k are in the reciprocal axes of the conventional cell.", "The remaining notes are on the crystal's structure and ground state.", "The gap of a halide in r²SCAN+rVV10 is typically 25 to 35% too narrow, by our tests."], "structure": {"cell": {"a": 6.785, "b": 7.546, "c": 6.791, "beta": 109.5}, "sites": [["In", "4i", 0.3603, 0, 0.6683], ["Zr", "2a", 0, 0, 0], ["F", "4i", 0.3088, 0, 0.0281], ["F", "8j", 0.0492, 0.1864, 0.2216]], "relaxed_in": "r²SCAN+rVV10", "starting_structure": "a calculated one from the Alexandria database"}, "values": {"r²SCAN_gap_without_the_coupling_eV": 2.74, "r²SCAN_gap_with_the_coupling_eV": 2.72, "valence_top_at": "Γ", "conduction_bottom_at": "near k = (0.01, 0.77, 0.49)", "valence_spin_splitting_meV": 0, "valence_spin_splitting_coefficient_α_eV_Å": 0, "conduction_spin_splitting_meV": 0, "conduction_spin_splitting_coefficient_α_eV_Å": 0}, "ground_state": {"method": "r²SCAN+rVV10", "program": "dft", "energy_above_hull_meV_per_atom": 68, "magnetic_order": "none"}, "notes_on_the_results": {"notes": ["Without the coupling, neither edge is a threefold level that lies clear of the other bands, so no split-off energy is given."]}, "run_times": {"this_property": ["r²SCAN single point, 2 runs (9 atoms): 10 s (63 k-points) and 12 s (240 k-points) on 4 vCPUs (AMD EPYC).", "r²SCAN single point with band energies, 3 runs (9 atoms, 63 k-points): from 10 s (bands at 30 k-points) to 20 s (bands at 136 k-points) on 4 vCPUs (AMD EPYC), summing to 43 s.", "r²SCAN+SOC single point with band energies (9 atoms, 63 k-points, with a search for the band edges over many further k-points): 11 s on 16 vCPUs (AMD EPYC).", "Together these used 7.3 vCPU-minutes."]}}